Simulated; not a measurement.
{"formula": "ScPtAl", "space_group": "Pnma", "property": "shifts of the vibrations at Γ with pressure", "method": {"name": "harmonic modes at Γ, from force constants by perturbation theory in r²SCAN, in cells with 2% less and more volume, with the shape and atoms relaxed", "program": "The DFT code, with our own scripts for the modes and their slopes", "known_error": "In our only test on a metal, Sb, the slope was nearly twice the measured one, while in 14 insulators without moments, half of 62 measured slopes, all under 10 cm⁻¹ per GPa, were met within 0.4."}, "notes": ["A Grüneisen parameter is −d ln ν/d ln V, and a slope is that times the frequency over the bulk modulus, both at zero pressure and 0 K.", "In our tests, two codes' Grüneisen parameters differed by up to 0.15 for lines above 170 cm⁻¹, and mostly by up to 0.4 for those from 90 to 150, and none under 90 was compared. For a line near 90 cm⁻¹ that pressure softens fast, they were −5.9 and −4.4.", "In our tests on 20 non-magnetic metals in r²SCAN, 1.5 times the k-points along each axis changed the highest line's Grüneisen parameter by 3% or less in 18, and by 10 and 14% in the other two.", "The k-points can move a metal's low modes far: in our tests a denser mesh raised one by half in one metal, and made a large imaginary one real in another.", "The values leave out spin–orbit coupling."], "caution": "Some of these results are doubtful; see the notes after them.", "structure": {"cell": {"a": 6.453, "b": 4.31, "c": 7.534}, "sites": [["Sc", "4c", 0.0259, 0.25, 0.1833], ["Pt", "4c", 0.2623, 0.25, 0.8849], ["Al", "4c", 0.1504, 0.25, 0.5621]], "relaxed_in": "r²SCAN", "starting_structure": "a calculated one from the Open Quantum Materials Database"}, "values": {"highest_mode_slope_cm-1_per_GPa": 4.5, "highest_mode_gruneisen_parameter": 1.74, "least_gruneisen_parameter_of_modes_from_50_cm-1": 0.0, "modes": [{"frequency_cm-1": 52, "symmetry": "B1u", "allowed_in": "infrared", "gruneisen_parameter": 1.8, "slope_cm-1_per_GPa": 0.7, "kinetic_energy_and_motion": "Pt 90%"}, {"frequency_cm-1": 56, "symmetry": "Ag", "allowed_in": "Raman", "gruneisen_parameter": 0.0, "slope_cm-1_per_GPa": 0.0, "kinetic_energy_and_motion": "Pt 82%"}, {"frequency_cm-1": 89, "symmetry": "Au", "allowed_in": "neither Raman nor infrared", "gruneisen_parameter": 1.8, "slope_cm-1_per_GPa": 1.2, "kinetic_energy_and_motion": "Pt 95%"}, {"frequency_cm-1": 89, "symmetry": "B3g", "allowed_in": "Raman", "gruneisen_parameter": 2.2, "slope_cm-1_per_GPa": 1.5, "kinetic_energy_and_motion": "Pt 96%"}, {"frequency_cm-1": 94, "symmetry": "Ag", "allowed_in": "Raman", "gruneisen_parameter": 1.7, "slope_cm-1_per_GPa": 1.2, "kinetic_energy_and_motion": "Pt 94%"}, {"frequency_cm-1": 97, "symmetry": "B1g", "allowed_in": "Raman", "gruneisen_parameter": 1.7, "slope_cm-1_per_GPa": 1.3, "kinetic_energy_and_motion": "Pt 98%"}, {"frequency_cm-1": 101, "symmetry": "B3u", "allowed_in": "infrared", "gruneisen_parameter": 1.7, "slope_cm-1_per_GPa": 1.3, "kinetic_energy_and_motion": "Pt 80%, Sc 16%"}, {"frequency_cm-1": 111, "symmetry": "B2g", "allowed_in": "Raman", "gruneisen_parameter": 1.1, "slope_cm-1_per_GPa": 0.9, "kinetic_energy_and_motion": "Pt 97%"}, {"frequency_cm-1": 123, "symmetry": "B2g", "allowed_in": "Raman", "gruneisen_parameter": 1.8, "slope_cm-1_per_GPa": 1.6, "kinetic_energy_and_motion": "Pt 97%"}, {"frequency_cm-1": 160, "symmetry": "B3u", "allowed_in": "infrared", "gruneisen_parameter": 2.5, "slope_cm-1_per_GPa": 3.0, "kinetic_energy_and_motion": "Sc 73%, Pt 23%"}, {"frequency_cm-1": 166, "symmetry": "Ag", "allowed_in": "Raman", "gruneisen_parameter": 2.5, "slope_cm-1_per_GPa": 3.1, "kinetic_energy_and_motion": "Sc 92%"}, {"frequency_cm-1": 168, "symmetry": "B1g", "allowed_in": "Raman", "gruneisen_parameter": 1.9, "slope_cm-1_per_GPa": 2.4, "kinetic_energy_and_motion": "Sc 88%"}, {"frequency_cm-1": 170, "symmetry": "B2u", "allowed_in": "infrared", "gruneisen_parameter": 2.65, "slope_cm-1_per_GPa": 3.4, "kinetic_energy_and_motion": "Sc 73%, Pt 23%"}, {"frequency_cm-1": 171, "symmetry": "B1u", "allowed_in": "infrared", "gruneisen_parameter": 2.29, "slope_cm-1_per_GPa": 2.9, "kinetic_energy_and_motion": "Sc 72%, Pt 23%"}, {"frequency_cm-1": 173, "symmetry": "B3u", "allowed_in": "infrared", "gruneisen_parameter": 2.3, "slope_cm-1_per_GPa": 3.0, "kinetic_energy_and_motion": "Sc 75%, Pt 19%"}, {"frequency_cm-1": 182, "symmetry": "Au", "allowed_in": "neither Raman nor infrared", "gruneisen_parameter": 2.27, "slope_cm-1_per_GPa": 3.1, "kinetic_energy_and_motion": "Sc 99%"}, {"frequency_cm-1": 186, "symmetry": "Ag", "allowed_in": "Raman", "gruneisen_parameter": 1.61, "slope_cm-1_per_GPa": 2.2, "kinetic_energy_and_motion": "Sc 77%"}, {"frequency_cm-1": 198, "symmetry": "B3g", "allowed_in": "Raman", "gruneisen_parameter": 1.87, "slope_cm-1_per_GPa": 2.8, "kinetic_energy_and_motion": "Sc 99%"}, {"frequency_cm-1": 204, "symmetry": "B2g", "allowed_in": "Raman", "gruneisen_parameter": 2.15, "slope_cm-1_per_GPa": 3.3, "kinetic_energy_and_motion": "Sc 84%"}, {"frequency_cm-1": 213, "symmetry": "B1u", "allowed_in": "infrared", "gruneisen_parameter": 2.23, "slope_cm-1_per_GPa": 3.6, "kinetic_energy_and_motion": "Sc 74%, Al 18%"}, {"frequency_cm-1": 227, "symmetry": "B2g", "allowed_in": "Raman", "gruneisen_parameter": 1.8, "slope_cm-1_per_GPa": 3.1, "kinetic_energy_and_motion": "Sc 97%"}, {"frequency_cm-1": 268, "symmetry": "Au", "allowed_in": "neither Raman nor infrared", "gruneisen_parameter": 1.9, "slope_cm-1_per_GPa": 3.8, "kinetic_energy_and_motion": "Al 95%"}, {"frequency_cm-1": 273, "symmetry": "B2u", "allowed_in": "infrared", "gruneisen_parameter": 1.96, "slope_cm-1_per_GPa": 4.0, "kinetic_energy_and_motion": "Al 86%"}, {"frequency_cm-1": 287, "symmetry": "B3u", "allowed_in": "infrared", "gruneisen_parameter": 1.46, "slope_cm-1_per_GPa": 3.1, "kinetic_energy_and_motion": "Al 84%"}, {"frequency_cm-1": 288, "symmetry": "B1u", "allowed_in": "infrared", "gruneisen_parameter": 1.54, "slope_cm-1_per_GPa": 3.3, "kinetic_energy_and_motion": "Al 79%, Sc 20%"}, {"frequency_cm-1": 290, "symmetry": "B3g", "allowed_in": "Raman", "gruneisen_parameter": 1.72, "slope_cm-1_per_GPa": 3.7, "kinetic_energy_and_motion": "Al 95%"}, {"frequency_cm-1": 295, "symmetry": "B2g", "allowed_in": "Raman", "gruneisen_parameter": 1.33, "slope_cm-1_per_GPa": 2.9, "kinetic_energy_and_motion": "Al 98%"}, {"frequency_cm-1": 300, "symmetry": "Ag", "allowed_in": "Raman", "gruneisen_parameter": 1.69, "slope_cm-1_per_GPa": 3.8, "kinetic_energy_and_motion": "Al 84%"}, {"frequency_cm-1": 305, "symmetry": "B1g", "allowed_in": "Raman", "gruneisen_parameter": 1.71, "slope_cm-1_per_GPa": 3.9, "kinetic_energy_and_motion": "Al 86%"}, {"frequency_cm-1": 321, "symmetry": "Ag", "allowed_in": "Raman", "gruneisen_parameter": 1.68, "slope_cm-1_per_GPa": 4.0, "kinetic_energy_and_motion": "Al 90%"}, {"frequency_cm-1": 326, "symmetry": "B3u", "allowed_in": "infrared", "gruneisen_parameter": 1.83, "slope_cm-1_per_GPa": 4.5, "kinetic_energy_and_motion": "Al 91%"}, {"frequency_cm-1": 326, "symmetry": "B1u", "allowed_in": "infrared", "gruneisen_parameter": 1.95, "slope_cm-1_per_GPa": 4.8, "kinetic_energy_and_motion": "Al 82%"}, {"frequency_cm-1": 342, "symmetry": "B2g", "allowed_in": "Raman", "gruneisen_parameter": 1.74, "slope_cm-1_per_GPa": 4.5, "kinetic_energy_and_motion": "Al 84%, Sc 16%"}], "bulk_modulus_GPa": 133, "percent_change_of_axes_for_1_percent_of_volume": {"a": 0.5, "b": 0.24, "c": 0.26}}, "ground_state": {"method": "r²SCAN", "program": "dft", "energy_above_hull_meV_per_atom": 0, "magnetic_order": "none"}, "notes_on_the_results": {"notes": ["If it's really a metal, free electrons largely hide the infrared lines.", "A separate calculation of its harmonic spectrum, by frozen waves, found no imaginary mode at its own wavevectors.", "The remaining notes are on the crystal's structure and ground state.", "Learned potentials relaxed some other structures of this formula and put them higher, and DFT didn't calculate them, so one may still be lower."]}, "run_times": {"this_property": ["r²SCAN relaxation in a fixed cell, 6 runs (12 atoms, 420 k-points): from 11 s (1 step) to 22 s (4 steps) on 16 vCPUs, summing to 99 s.", "r²SCAN DFPT Γ-point phonons with their ground state, 3 runs (12 atoms, 420 k-points): 9.0 to 12 min each on 16 vCPUs (AMD EPYC), summing to 32 min.", "Together these used 8.9 vCPU-hours."]}}